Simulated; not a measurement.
{"formula": "MoSeS", "space_group": "P-3m1", "property": "point defect", "of": {"defect": "Mo vacancy"}, "method": {"name": "HSE06 supercell at one k-point, with the atoms held where r²SCAN+rVV10 left them after a search in PBEsol, and corrected for its size", "program": "VASP 6.6.1, with our DFT code for the band gap and the permittivities, and pydefect 0.10.1 for the correction", "known_error": "This sort of defect wasn't checked systematically, but donors' levels deeper than 0.1 eV were 0.3 eV from measured ones on average, and anion vacancies' 0.5 eV."}, "notes": ["Charges from +2 to −4 were calculated, in a supercell of 54 atoms whose images lie 9.7 Å apart. There, at one mean-value k-point, away from Γ, VASP relaxed 48 defect structures with PBEsol, and then, with r²SCAN+rVV10, the best at each charge that the defect held. A relaxation stops, often at its first step in the second functional, once it is predicted to gain under 4 meV more in the first or 8 meV in the second, and that gain is counted. One that runs out of steps may have up to 50 meV left. The size correction (after Kumagai and Oba) uses a static permittivity of 6.1 to 15.8 by axis.", "VASP then ran HSE06 on six of the defect's structures and on the perfect cell, with the atoms held. Those are the states that were stable in r²SCAN or might become so, and the hybrid hasn't tested any other charge. The valence-band top is the perfect cell's highest level, moved by r²SCAN's step from its k-point to the true top, and the gap of 1.3 eV is HSE06's by our DFT code.", "Each charge's spin was chosen at a k-point that splits degenerate levels, and in PBEsol unless another came close there, so a higher one may be the true one."], "caution": "Some of these results are doubtful; see the notes after them.", "structure": {"cell": {"a": 3.241, "c": 12.871}, "sites": [["Mo", "2c", 0, 0, 0.2375], ["Se", "2d", "1/3", "2/3", 0.3688], ["S", "2d", "1/3", "2/3", 0.1193]], "relaxed_in": "r²SCAN+rVV10", "starting_structure": "a calculated one from the Materials Project"}, "values": {"host_band_gap_eV": 1.29, "stable_charges": [0, -1, -2], "further_charges_may_be_stable": true, "transition_levels": [{"charges": "0/-1", "above_valence_band_eV": 0.3, "below_conduction_band_eV": 0.99}, {"charges": "-1/-2", "above_valence_band_eV": 0.96, "below_conduction_band_eV": 0.34}]}, "ground_state": {"method": "r²SCAN+rVV10", "program": "our DFT code", "energy_above_hull_meV_per_atom": 16, "magnetic_order": "none"}, "notes_on_the_results": {"notes": ["As the Fermi level rises through the gap, the defect's charge goes from 0 to −1, then −2. (0/−1) lies 0.30 eV above the valence-band top and 0.99 eV below the conduction-band bottom. (−1/−2) lies 0.96 eV above the valence-band top and 0.34 eV below the conduction-band bottom. No positive state was found to be stable in the gap (though the crossing (+1/0) lies only 0.09 eV inside the valence band).", "Counting from the valence-band top, the study from r²SCAN+rVV10's energies, in the same gap, has (+1/0) at 0.04 eV; (0/−1) at 0.37 eV; (−1/−2) at 0.81 eV; (−2/−3) at 1.16 eV.", "At a charge of −2, with two unpaired electrons and 63% of the atoms' spin on three Mo, its 3 nearest S (at first 2.41 Å away) move by up to 0.2 Å outwards and 0.3 Å inwards, and its 3 nearest Se (at first 2.52 Å away) move by up to 0.1 Å outwards and 0.1 Å inwards. At a charge of −1, with three unpaired electrons and 68% of the atoms' spin on three Mo, one Se and one S, its 3 nearest S (at first 2.41 Å away) move by up to 0.1 Å outwards and 0.2 Å inwards, and its 3 nearest Se (at first 2.52 Å away) move about 0.05 Å inwards. At a charge of 0, with two unpaired electrons and 54% of the atoms' spin on one Mo, one S and one Se, its 3 nearest S (at first 2.41 Å away) move about 0.05 Å outwards, and its 3 nearest Se (at first 2.52 Å away) move by up to 0.1 Å outwards and 0.3 Å inwards.", "At a charge of −2 or above, the vacancy's holes can bond the anions around it in many ways. So further starting structures brought those anions together, or moved one towards the empty site. The most promising new structures, if any, were also relaxed in r²SCAN+rVV10, and count where it finds them clearly lower. A still lower one isn't ruled out. Not every starting structure settled in the search for a distortion that traps a hole at a charge of −4, so a lower state at a charge of −3 may have been missed.", "The closed shell at a charge of −4 didn't come out stable, but may be, since in r²SCAN the size correction and the valence-band top's move to HSE06's come to over two thirds of its level's height.", "In r²SCAN another spin lay about as low at a charge of +1, 0, −1, −2 and −3. The hybrid wasn't run with that spin, so such a charge may be more stable than it seems here.", "The remaining notes are on the crystal's structure and ground state.", "At its size, the gap in r²SCAN+rVV10 is typically 20 to 40% too narrow, by our tests, and can be under half the real one."]}, "run_times": {"this_property": ["Our DFT code, r²SCAN single point, 2 runs (6 atoms): 4 s (98 k-points) and 16 s (432 k-points) on 4 vCPUs.", "Our DFT code, r²SCAN single point with band energies, 4 runs (6 atoms, 225 k-points): from 3 s (bands at 21 k-points) to 8 s (bands at 31 k-points) on 4 vCPUs, summing to 25 s.", "Our DFT code, HSE06 single point with band energies (6 atoms, 225 k-points, bands at 3 k-points): 1.7 min on 16 vCPUs (Intel Xeon).", "Our DFT code, HSE06 single point (6 atoms, 225 k-points): 18 s on 16 vCPUs (AMD EPYC).", "Our DFT code, r²SCAN DFPT Γ-point phonons, permittivity and Born charges with their ground state (6 atoms, 225 k-points, further k-points of its own for the field's response): 49 s on 4 vCPUs (Intel Xeon 6975P-C).", "pydefect, finite-size charge corrections, 54 runs: 1 to 3 s each on 4 vCPUs, summing to 1.8 min.", "Its runs, timed or not, include those on the perfect crystal, and the semilocal search for the defect's structures."]}}